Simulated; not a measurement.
{"formula": "Ba2RhPaO6", "space_group": "Fm-3m", "property": "refractive index and optical absorption", "method": {"name": "r²SCAN by independent particles, moved to HSE06's gap, without excitons, local fields, phonons or spin–orbit coupling", "program": "dft", "known_error": "In our tests on 54 crystals with direct gaps over 1.2 eV, it missed the refractive index measured below the gap by 3% on average, while Abbe numbers were about a quarter too high, and absorption near the edge was often only half the measured."}, "notes": ["If p, d or f levels of Pa form a band edge, spin–orbit coupling mixes them, which can brighten a weak or forbidden transition, though not one that parity forbids. r²SCAN misplaces the f levels of Pa, so the transitions from or to them are unreliable.", "If this gap lies between the filled and the empty d levels of Rh, excitations within that shell can absorb light far below it.", "The onsets share the error of HSE06's gap. In our three tests on gaps that end in an empty f level, HSE06 without spin–orbit coupling lay 0 to 1.1 eV above the measured optical gap.", "The remaining notes are on the crystal's structure and ground state.", "Few compounds of Pa have been made, so a missing competing phase is likelier than usual.", "Where empty 5f levels set the gap, that in r²SCAN can be far narrower than a hybrid functional's, and we haven't tested it against measurement.", "With spin–orbit coupling a gap in r²SCAN is usually too narrow, so it needn't be nearer the real one than the gap without."], "values": {"refractive_index_at_long_wavelengths": 2.22, "electronic_permittivity": 4.91, "refractive_index_at_589_nm": 2.28, "abbe_number": 25, "onset_of_direct_absorption_at_1_per_μm_eV": 3.92, "onset_above_band_gap_eV": 0.12, "onset_of_direct_absorption_at_10_per_μm_eV": 4.61, "direct_absorption_at_589_nm_per_μm": 0, "efficiency_of_an_ideal_solar_cell_0.5_μm_thick_by_direct_absorption_percent": 0.1}, "structure": {"cell": {"a": 8.407}, "sites": [["Ba", "8c", 0.25, 0.25, 0.25], ["Rh", "4a", 0, 0, 0], ["Pa", "4b", 0.5, 0.5, 0.5], ["O", "24e", 0.2436, 0, 0]], "relaxed_in": "r²SCAN", "starting_structure": "a calculated one from the Alexandria database"}, "ground_state": {"method": "r²SCAN", "program": "dft", "energy_above_hull_meV_per_atom": 0, "magnetic_order": "none"}, "notes_on_the_results": {"notes": ["Every transition is moved up by 1.59 eV, which makes the least direct gap 3.86 eV, as in HSE06. The band gap in HSE06 is 3.80 eV, and without phonons nothing is absorbed between the two.", "The transition across r²SCAN's least direct gap, at X, is weak: its Kane energy 2|p|²/m is 0.03 eV, as a mean over polarisations. That is summed over the 2 transitions within about 0.03 eV of the lowest. The first transition at that point whose mean Kane energy is 1 eV or more lies 2.03 eV higher.", "Up to 11 eV, the mean ε₂, smoothed by 0.1 eV, has peaks of 2.9 at 4.8 eV, 10 at 5.9 eV, 6.1 at 7.4 eV and 5.2 at 8.8 eV."]}, "run_times": {"this_property": ["HSE06 single point with band energies (10 atoms, 4×4×4 k-mesh, bands at 2 k-points): 19 s on 16 vCPUs (AMD EPYC).", "r²SCAN single point with independent-particle optics (10 atoms, 5×5×5 k-mesh, 102 bands, k·p interpolation between the k-points): 32 s on 4 vCPUs (Intel Xeon).", "r²SCAN single point with independent-particle optics (10 atoms, 5×5×5 k-mesh, 1 k-point for the optics, 43 empty bands): 11 s on 4 vCPUs (Intel Xeon).", "Together these used 7.9 vCPU-minutes."]}}